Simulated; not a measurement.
{"formula": "C", "space_group": "Fd-3m", "property": "the thermal expansion, the Grüneisen parameter, and the volume and bulk modulus when warm", "method": {"name": "quasi-harmonic phonons, starting from the crystal as relaxed in r²SCAN", "program": "The DFT code; the learned potential PET-OMAD; the learned potential PET-MAD; the learned potential PET-OMat", "settings": {"functional": "PBEsol", "axes": false}, "run_in": "PBEsol", "by_quantity": ["bulk modulus: PBEsol, Reuss's bound at 300 K, on the crystal relaxed again in that", "Grüneisen parameter, linear thermal expansion: PBEsol, quasi-harmonic to first order, at 300 K, on the crystal relaxed again in that", "heat capacity: PBEsol, quasi-harmonic to first order, at constant pressure, with the electrons' part, if any, at 300 K, on the crystal relaxed again in that", "mean linear thermal expansion: PBEsol, quasi-harmonic to first order, on the crystal relaxed again in that"], "in_general": "Phonons at a few wavevectors are calculated with the crystal pulled and pushed, after relaxing it in the chosen functional. Grüneisen's relation gives the expansion, at the volume of 0 K. Further anharmonicity and magnetic disorder are left out. For 50 simple crystals at 300 K, PBEsol and r²SCAN were typically 5–10% off measurement, and one time in ten a quarter off (Adachi, 2009; Corruccini and Gniewek, 1961; others). The DFT code gives the forces and stresses. Our own scripts take the compliance and the phonons by finite differences, and sum over the modes. Learned potentials, on structures that they relaxed, usually guide the choice of wavevectors and swelling.", "caveats": ["Learned potentials only chose its wavevectors and screened its stability.", "This first-order formula was chosen here over the full quasi-harmonic one because it matched measured expansions better, and this crystal may have been among those compared."]}, "caution": "Some of these results are doubtful; see the notes after them.", "structure": {"origin_choice": 2, "cell": {"a": 3.56}, "sites": [["C", "8a", 0.125, 0.125, 0.125]], "relaxed_in": "r²SCAN", "starting_structure": "a measured one from the Crystallography Open Database"}, "values": {"mean_linear_thermal_expansion_at_300_K_by_PBEsol_in_10⁻⁶/K": 1.1, "mean_linear_thermal_expansion_from_300_to_1000_K_by_PBEsol_in_10⁻⁶/K": 3.2, "mean_Grüneisen_parameter_at_300_K_by_PBEsol": 0.78, "thermal_pressure_coefficient_at_300_K_by_PBEsol_in_MPa/K": 1.44, "Reuss_bulk_modulus_at_300_K_by_PBEsol_in_GPa": "435.3 (and 450.4 at 0 K without vibrations)", "heat_capacity_at_constant_pressure_at_300_K_by_PBEsol_in_J/(K·mol_of_atoms)": 6.3, "volume_at_300_K_with_vibrations_by_PBEsol_in_Å³_per_atom": "5.68 (and 5.61 without them)", "mean_linear_thermal_expansion_at_300_K_in_the_full_quasi-harmonic_approximation_by_PBEsol_in_10⁻⁶/K": 1.1, "share_of_the_positive_part_of_the_expansion_at_300_K_that_modes_with_a_negative_Grüneisen_parameter_cancel_by_PBEsol_in_%": 0}, "notes_on_the_results": {"notes": ["Thermal expansion, quasi-harmonic to first order, in the DFT code with PBEsol, after relaxing the crystal again in that method, to 5.61 Å³ per atom. The phonons are frozen waves at 5 special wavevectors, in supercells of up to 8 atoms, with the crystal pulled and pushed by up to 0.8%. The wavevectors were chosen by the learned potentials PET-OMAD and PET-MAD, which give 1.5 and 1.3 × 10⁻⁶/K for the mean coefficient, on structures that the potentials relaxed and DFT didn't. In our tests such a set typically missed a denser one's mean coefficient by 1%, and one time in ten by 4%.", "At 300 K the mean linear coefficient is 1.1 × 10⁻⁶/K. The mean coefficient is 0.3 at 200 K, 1.9 at 400 K, 2.7 at 500 K, 3.6 at 700 K, 4.3 at 1000 K and 4.6 at 1300 K, and averages 3.2 from 300 to 1000 K. The modes and the stiffness are kept as at 0 K, so a real crystal's coefficient usually rises further when hot. At 100 K these wavevectors give 0.0, which may be far off, since they stand poorly for the lowest modes.", "At 300 K the coefficient is the mean Grüneisen parameter, 0.78, times the heat capacity, 1.85 J/(K cm³), over three times the bulk modulus, 435.6 GPa by Reuss's bound, all at the volume that zero-point motion gives at 0 K. The first two multiply to the thermal pressure coefficient, by which the pressure rises at fixed volume: 1.44 MPa/K. The full quasi-harmonic approximation, which lets the crystal soften as it swells and here, as a simplification, takes each frequency as a straight line in the strain, gives 1.1 × 10⁻⁶/K, and in insulators tends to overshoot.", "The lowest third of the modes, at 657 cm⁻¹ on average, have a Grüneisen parameter of 0.62, and add 0.5 × 10⁻⁶/K to the mean coefficient. For the middle third (1022 cm⁻¹) those are 1.02 and 0.4, and for the highest (1220 cm⁻¹) 1.08 and 0.2. In our test, a finer set of wavevectors typically moved such a parameter by under 0.1, but by up to 0.4, and a frequency by up to 6%. No mode at these wavevectors has a negative Grüneisen parameter.", "Zero-point motion changes the static crystal's volume by +1.13%, and warming to 300 K by a further +0.03%, which makes 5.68 Å³ per atom. That takes the bulk modulus from the static crystal's 450.4 GPa to 435.3. The heat capacity at 300 K is 6.3 J/(K·mol of atoms) at constant volume, and 6.3 at constant pressure.", "The calculated modes' frequencies follow, in cm⁻¹ at the volume of 0 K, with each one's Grüneisen parameter under an even pressure in brackets. At q = (1/4, 1/4, 1/4), which stands for 12.5% of the zone: 2 × 405 (0.42), 687 (1.24), 2 × 1239 (1.09), 1302 (0.90). At q = (1/2, 0, 0), which stands for 12.5% of the zone: 2 × 526 (0.76), 744 (0.91), 2 × 1195 (1.11), 1312 (0.96). At q = (3/4, 1/4, 1/4), which stands for 37.5% of the zone: 673 (0.40), 814 (0.75), 960 (1.04), 1127 (1.29), 1147 (1.10), 1232 (1.00). At q = (1/2, 1/2, 0), which stands for 25.0% of the zone: 612 (0.31), 763 (0.95), 855 (1.06), 1152 (1.25), 1206 (0.86), 1232 (1.15). At W, which stands for 12.5% of the zone: 2 × 906 (0.59), 2 × 989 (1.03), 2 × 1153 (1.29). Here q is in the reciprocal axes of the conventional cell.", "In DFT the crystal is stable at the wavevectors that were calculated, near the volume that zero-point motion gives it, and hasn't been tested elsewhere. It is stable throughout the zone in the learned potentials PET-OMAD, PET-MAD and PET-OMat, on structures that the potentials relaxed and DFT didn't. Left out are defects, melting and other changes of phase, and any anharmonicity beyond the modes' shift with strain."], "on_the_method": {"caveats": ["The modes and the stiffness are kept as at 0 K, so a real crystal's coefficient usually rises further when hot. At 100 K these wavevectors give 0.0, which may be far off, since they stand poorly for the lowest modes.", "The wavevectors were chosen by the learned potentials PET-OMAD and PET-MAD, which give 1.5 and 1.3 × 10⁻⁶/K for the mean coefficient, on structures that the potentials relaxed and DFT didn't. In our tests such a set typically missed a denser one's mean coefficient by 1%, and one time in ten by 4%.", "For the middle third (1022 cm⁻¹) those are 1.02 and 0.4, and for the highest (1220 cm⁻¹) 1.08 and 0.2. In our test, a finer set of wavevectors typically moved such a parameter by under 0.1, but by up to 0.4, and a frequency by up to 6%."]}}, "run_times": {"this_calculation": ["PBEsol single point, 20 runs: from 1 s (2 atoms, 9×9×9 k-mesh) to 14 s (8 atoms, 240 k-points) on 4 vCPUs (Intel Xeon), summing to 2.2 min.", "PBEsol relaxation (2 atoms, 9×9×9 k-mesh, 4 steps): 1 s on 4 vCPUs (Intel Xeon).", "The learned potential PET-OMAD, relaxation, and quasi-harmonic phonons in supercells (2-atom unit cell): 41 s on 4 vCPUs (AMD EPYC).", "The learned potential PET-MAD, relaxation, and quasi-harmonic phonons in supercells (2-atom unit cell): 44 s on 4 vCPUs (AMD EPYC).", "The learned potential PET-OMat, relaxation, and quasi-harmonic phonons in supercells (2-atom unit cell): 36 s on 4 vCPUs (AMD EPYC).", "Together these used 17 vCPU-minutes."]}}